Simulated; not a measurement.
{"title": "SiH₂Cl₂(g) → SiHCl₂* + H*, at the two atoms of one dimer (bare Si and bare Si) on Si(001)-2×1", "sort": "dissociative adsorption", "process": "epitaxy on Si from the vapour, or its doping, pretreatment or contamination", "equation": "SiH₂Cl₂(g) → SiHCl₂* + H*", "surface": "Si(001)-2×1: rows of dimers, eight to a cell. It is clean. The site is the two atoms of one dimer (Si and Si), which are bare. In the equation, * marks a group on the surface.", "molecules": ["dichlorosilane"], "series": [{"series": "dissociative adsorption, as the reaction changes (crystal: Si; face: (001)-2×1; cover of the other sites: none; at the two atoms of one dimer (bare Si and bare Si))", "what_changes": "the reaction", "here": "SiH₂Cl₂(g) → SiHCl₂* + H*"}, {"series": "dissociative adsorption, as the crystal changes (reaction: SiH₂Cl₂(g) → SiHCl₂* + H*; face: (001)-2×1; cover of the other sites: none; site: the two atoms of one dimer)", "what_changes": "the crystal", "here": "Si, at the two atoms of one dimer (bare Si and bare Si)"}, {"series": "dissociative adsorption, as the crystal changes (reaction: SiH₂Cl₂(g) → SiHCl₂* + H*; face: (001)-2×1; cover of the other sites: none; strain: that of growth on Si; at the two atoms of one dimer (bare Si and bare Si))", "what_changes": "the crystal", "here": "Si"}, {"series": "dissociative adsorption, as the face changes (reaction: SiH₂Cl₂(g) → SiHCl₂* + H*; crystal: Si; cover of the other sites: none)", "what_changes": "the face", "here": "(001)-2×1, at the two atoms of one dimer (bare Si and bare Si)"}, {"series": "dissociative adsorption, as the cover of the other sites changes (reaction: SiH₂Cl₂(g) → SiHCl₂* + H*; crystal: Si; face: (001)-2×1; at the two atoms of one dimer (bare Si and bare Si))", "what_changes": "the cover of the other sites", "here": "none"}, {"series": "dissociative adsorption, as the site changes (reaction: SiH₂Cl₂(g) → SiHCl₂* + H*; crystal: Si; face: (001)-2×1; cover of the other sites: none)", "what_changes": "the site", "here": "at the two atoms of one dimer (bare Si and bare Si)"}, {"series": "dissociative adsorption, as the site's atoms change (reaction: SiH₂Cl₂(g) → SiHCl₂* + H*; crystal: Si; face: (001)-2×1; cover of the other sites: none; site: the two atoms of one dimer)", "what_changes": "the site's atoms", "here": "at the two atoms of one dimer (bare Si and bare Si)"}, {"series": "dissociative adsorption, as the strain changes (reaction: SiH₂Cl₂(g) → SiHCl₂* + H*; crystal: Si; face: (001)-2×1; cover of the other sites: none; at the two atoms of one dimer (bare Si and bare Si))", "what_changes": "the strain", "here": "none"}, {"series": "dissociative adsorption, as the top layers change (reaction: SiH₂Cl₂(g) → SiHCl₂* + H*; crystal: Si; face: (001)-2×1; cover of the other sites: none; site: the two atoms of one dimer)", "what_changes": "the top layers", "here": "the crystal's own, at the two atoms of one dimer (bare Si and bare Si)"}, {"series": "dissociative adsorption, as a guest atom changes (reaction: SiH₂Cl₂(g) → SiHCl₂* + H*; crystal: Si; face: (001)-2×1; cover of the other sites: none; at the two atoms of one dimer (bare Si and bare Si))", "what_changes": "a guest atom", "here": "none"}], "method": {"slab": "The slab has 7 atomic layers, and was built at the bulk's r²SCAN+rVV10 lattice constants. Its lowest two layers are held, as is the underside's ending of H. The top's reconstruction and cover were chosen, and weren't tested against others. For this record DFT relaxed all but the 64 held atoms of the slab's 144 (Si₁₁₂H₃₂), in a periodic cell of 15.37 by 15.37 Å at 90° (2.36 nm²) that is 27.5 Å high.", "dft": "Plane-wave PAW DFT in our DFT code, with a cutoff of 510 eV (around which the plane waves fade out), the single k-point (0.25, 0.25), Gaussian smearing of 0.02 eV and a dipole correction. Each gas is one molecule in a box, at the same cutoff. Structures were converged on r²SCAN+rVV10's own forces, to 0.03 eV/Å unless a doubt says otherwise, by our optimiser, in which a learned potential only chooses the next point. Each energy is then a single point with a search for lower electronic states, magnetic ones included. The values in HSE06-D3(BJ), rev-vdW-DF2 and RPBE are such single points on r²SCAN+rVV10's structures, and not those methods' own minima or saddles. RPBE has no dispersion term, so can put a state that dispersion binds, as it does a large adsorbed molecule, far too high.", "search": "Paths were searched with the potential PET-MAD (PET-MAD-S 1.6, learned from r²SCAN without spin), with D3(BJ) added. From 2 choices of reacting atoms it relaxed 209 poses with the bonds half made, tried to climb from 28 of them to saddles, and drove the bonds from 20 other starts, and found 12 paths, repeats included. Some of those tries were on this slab with its other bare atoms of group IV capped by H, since the potential can let them catch the fragments. A saddle from there was only a first guess on the bare slab. 4 of the lowest paths were then tried in DFT. The record gives one that runs downhill from the gas if there is one, and otherwise the lowest, preferring those without side reactions. Each saddle has a negative curvature in DFT, and was followed down on both sides. A lower path, or another reaction altogether, may exist. Any barrier between the gas and the path's start wasn't searched for in DFT.", "zero_point_terms": "They are harmonic, from the vibrations of 11 atoms at and around the reacting bonds, with all the others held. Each is for r²SCAN+rVV10's own states, and needn't suit a method whose value is between others.", "warnings": "The optimiser's points go through the program's interface for dynamics, which can warn of a trajectory's energy whenever the search jumps to an unrelated structure. A real change of electronic state at a given structure shows against its single point, and is then listed as a doubt."}, "known_errors": ["This sort of step missed our check against measurements. Against 3 measured activation energies of hydrides' and HCl's sticking on Si(001) and Ge(001), with zero-point terms added and the lowest of our mechanisms for each, r²SCAN+rVV10 was off by 0.33 eV on average (98% of their mean size), and too low in each. On the same structures the error was 0.26 eV (77%) in HSE06-D3(BJ), 0.21 eV (62%) in rev-vdW-DF2, 0.19 eV (57%) in RPBE. An apparent activation energy of sticking is only a rough measure of the saddle's energy from the gas.", "In 94 random steps of this kind, a second search with two to four times the tries found a path more than 0.1 eV lower, or one with no barrier, in 6, where barriers averaged 1.0 eV. Six slower ones hadn't ended, and neither search can find a mechanism that wasn't among its routes.", "On our structures, mostly of non-metals, VASP's single points repeated 133 of r²SCAN+rVV10's barriers to 0.008 eV on average (1% of their mean size), and 159 reaction energies to 0.012 eV (1%). A finer k-mesh moved such values by under 0.01 eV on average (under 1%), and by 0.17 eV at most.", "Energies are electronic ones, extrapolated to no smearing, with no zero-point, thermal or entropy terms and no spin–orbit coupling. They hold for this slab and coverage, and the slab's size wasn't varied for this case."], "doubts": ["Some of these results are doubtful; see the notes after them."], "reacting_bonds": {"site_and_mechanism": "SiHCl₂ goes to a surface Si atom and H to the other", "bonds_to_form": ["Si145–Si11", "H148–Si12"], "bonds_to_break": ["Si145–H148"]}, "outcome": "One saddle was found on the path.", "values": [{"quantity": "barrier", "definition": "The energy of the saddle less that of the adsorbed complex. The path itself starts 0.09 eV above the latter, and no barrier between those two was calculated.", "eV": {"r²SCAN+rVV10": 0.24, "HSE06-D3(BJ)": 0.3, "rev-vdW-DF2": 0.32, "RPBE": 0.08}, "agreement": "The slab's 3 methods with dispersion span 0.08 eV, or 33% of r²SCAN+rVV10's value.", "zero_point_term_to_add_eV": {"r²SCAN+rVV10": 0.0}}, {"quantity": "saddle's energy from the gas", "definition": "The energy of the saddle less that of the reactants apart. It's negative where the saddle lies below the gas's level.", "eV": {"r²SCAN+rVV10": -0.25, "HSE06-D3(BJ)": -0.39, "rev-vdW-DF2": -0.17, "RPBE": 0.35}, "agreement": "The slab's 3 methods with dispersion agree on the sign, and span 0.22 eV, or 88% of r²SCAN+rVV10's value. RPBE, without dispersion, has the opposite sign to r²SCAN+rVV10.", "zero_point_term_to_add_eV": {"r²SCAN+rVV10": -0.01}}, {"quantity": "reverse barrier", "definition": "The energy of the saddle less that of the path's end.", "eV": {"r²SCAN+rVV10": 2.14, "HSE06-D3(BJ)": 2.12, "rev-vdW-DF2": 2.01, "RPBE": 2.0}, "agreement": "The slab's 3 methods with dispersion span 0.13 eV, or 6% of r²SCAN+rVV10's value.", "zero_point_term_to_add_eV": {"r²SCAN+rVV10": -0.03}}, {"quantity": "largest rise", "definition": "Each method's own largest rise from one state to a later one, between the reactants and the products, among the states that it calculated. In r²SCAN+rVV10 it's from the adsorbed complex to the saddle.", "eV": {"r²SCAN+rVV10": 0.24, "HSE06-D3(BJ)": 0.3, "rev-vdW-DF2": 0.32, "RPBE": 0.35}, "agreement": "The slab's 3 methods with dispersion span 0.08 eV, or 33% of r²SCAN+rVV10's value.", "zero_point_term_to_add_eV": {"r²SCAN+rVV10": 0.0}}, {"quantity": "adsorption energy", "definition": "The energy of the adsorbed complex less that of the reactants apart. It's negative where the gas binds, before it reacts. Only places near the reacting sites were searched.", "eV": {"r²SCAN+rVV10": -0.49, "HSE06-D3(BJ)": -0.68, "rev-vdW-DF2": -0.49, "RPBE": 0.27}, "agreement": "The slab's 3 methods with dispersion agree on the sign, and span 0.19 eV, or 39% of r²SCAN+rVV10's value. RPBE, without dispersion, has the opposite sign to r²SCAN+rVV10.", "zero_point_term_to_add_eV": {"r²SCAN+rVV10": -0.01}}, {"quantity": "reaction energy", "definition": "The energy of the path's end less that of the reactants apart. It's negative where the step releases energy. The product is the minimum in which this path ends, and may not be the lowest.", "eV": {"r²SCAN+rVV10": -2.39, "HSE06-D3(BJ)": -2.5, "rev-vdW-DF2": -2.18, "RPBE": -1.65}, "agreement": "The slab's 3 methods with dispersion agree on the sign, and span 0.32 eV, or 13% of r²SCAN+rVV10's value. RPBE, without dispersion, has the same sign as r²SCAN+rVV10.", "zero_point_term_to_add_eV": {"r²SCAN+rVV10": 0.02}}, {"quantity": "reaction energy to the lowest product found", "definition": "The same equation's energy, to the lowest product of a separate search over sites and conformers, which a learned potential proposed and DFT relaxed. No path to that product was calculated. This case's series take this value. Its route or site, before it relaxed: SiHCl₂ goes to a surface Si atom and H to the other. In it Si11 is bonded to Si145, Si27, Si23 and Si12; Si12 is bonded to H148, Si28, Si24 and Si11; Si145 is bonded to H149, Cl146, Cl147 and Si11; H148 is bonded to Si12. It's the lower of the two in r²SCAN+rVV10, but in RPBE the product of the plain reaction energy lies lower.", "eV": {"r²SCAN+rVV10": -2.47, "HSE06-D3(BJ)": -2.61, "rev-vdW-DF2": -2.27, "RPBE": -1.6}, "agreement": "The slab's 3 methods with dispersion agree on the sign, and span 0.34 eV, or 14% of r²SCAN+rVV10's value. RPBE, without dispersion, has the same sign as r²SCAN+rVV10."}], "rate_constants": {"about": "log₁₀ of rates in s⁻¹ over one saddle at one site, by harmonic transition-state theory. Each takes its method's energies, and r²SCAN+rVV10's quantum vibrations of the atoms that the zero-point terms cover, with those under 50 cm⁻¹ raised to that. The spread is that of the methods with dispersion. It isn't the whole error, since tunnelling, other paths, anharmonic motion and the other atoms' entropy are left out. None is given where a barrier is too low for the theory, or from a molecule that the method binds by under 3kT. They haven't been checked against measurements, and aren't rates of growth or etching.", "tables": [{"of": "From the gas over the saddle. It's for a free site and an ideal gas at 1 Torr, and holds while adsorbed molecules mostly desorb again. None is given where they would mostly fill the site.", "rates": [{"celsius": 400, "log10_per_second": {"r²SCAN+rVV10": 2.6, "HSE06-D3(BJ)": 3.6, "rev-vdW-DF2": 2.0, "RPBE": -1.9}, "spread_in_decades": 1.6}, {"celsius": 600, "log10_per_second": {"r²SCAN+rVV10": 2.4, "HSE06-D3(BJ)": 3.1, "rev-vdW-DF2": 1.9, "RPBE": -1.1}, "spread_in_decades": 1.2}, {"celsius": 800, "log10_per_second": {"r²SCAN+rVV10": 2.2, "HSE06-D3(BJ)": 2.9, "rev-vdW-DF2": 1.9, "RPBE": -0.6}, "spread_in_decades": 1.0}, {"celsius": 1000, "log10_per_second": {"r²SCAN+rVV10": 2.2, "HSE06-D3(BJ)": 2.7, "rev-vdW-DF2": 1.9, "RPBE": -0.2}, "spread_in_decades": 0.8}]}, {"of": "From the adsorbed complex over the saddle. The molecule can desorb instead, so this doesn't rank gases by how readily they react.", "rates": [{"celsius": 400, "log10_per_second": {"r²SCAN+rVV10": 10.0, "HSE06-D3(BJ)": 9.6, "rev-vdW-DF2": 9.4, "RPBE": null}, "spread_in_decades": 0.6}, {"celsius": 600, "log10_per_second": {"r²SCAN+rVV10": 10.4, "HSE06-D3(BJ)": 10.1, "rev-vdW-DF2": 10.0, "RPBE": null}, "spread_in_decades": 0.4}, {"celsius": 800, "log10_per_second": {"r²SCAN+rVV10": 10.7, "HSE06-D3(BJ)": 10.4, "rev-vdW-DF2": 10.3, "RPBE": null}, "spread_in_decades": 0.4}, {"celsius": 1000, "log10_per_second": {"r²SCAN+rVV10": 10.8, "HSE06-D3(BJ)": 10.6, "rev-vdW-DF2": 10.5, "RPBE": null}, "spread_in_decades": 0.3}]}, {"of": "Backwards from the path's end over the saddle.", "rates": [{"celsius": 400, "log10_per_second": {"r²SCAN+rVV10": -2.9, "HSE06-D3(BJ)": -2.8, "rev-vdW-DF2": -2.0, "RPBE": -1.9}, "spread_in_decades": 0.9}, {"celsius": 600, "log10_per_second": {"r²SCAN+rVV10": 0.7, "HSE06-D3(BJ)": 0.8, "rev-vdW-DF2": 1.4, "RPBE": 1.5}, "spread_in_decades": 0.7}, {"celsius": 800, "log10_per_second": {"r²SCAN+rVV10": 3.0, "HSE06-D3(BJ)": 3.1, "rev-vdW-DF2": 3.6, "RPBE": 3.6}, "spread_in_decades": 0.6}, {"celsius": 1000, "log10_per_second": {"r²SCAN+rVV10": 4.6, "HSE06-D3(BJ)": 4.6, "rev-vdW-DF2": 5.0, "RPBE": 5.1}, "spread_in_decades": 0.4}]}]}, "notes": ["HSE06-D3(BJ)'s values are less sure, since the program warned of the surface before the step, the saddle, the path's end and the adsorbed complex (dispersion reference change)."], "states": {"about": "All of these are r²SCAN+rVV10's, unless a key names another method. An atom's number is its place in the cell, and a bonded neighbour is any atom within about 1.3 times the sum of the covalent radii, which at a saddle can be a mere contact. Energies count from the surface before the step, with any arriving gas far away. An imaginary wavenumber is from DFT's curvature along a direction that the optimiser's model gave, so its size is a lower limit. Stiff vibrations are the harmonic ones above 1300 cm⁻¹, of the atoms around the reacting bonds alone. Bader's charges are left out where their basins were doubtful, and on a slab with covalent bonds between like atoms, where their signs can mislead. Löwdin's are on another scale, and are too positive by the electrons that their orbitals miss, as their mean shows. A slab's gap and edges are those of the whole thin slab at its k-points, surface states and underside included, so they aren't the material's own. Those points omit Γ, so they can overstate even the slab's gap, and serve only to compare states. Where a molecule has no bound empty level, its LUMO is a state of its box. The dipole is the whole cell's, and is positive where its positive end is on top.", "in_order": [{"state": "the surface before the step", "is": "a minimum", "bonded_neighbours_Å": {"Si11": "Si12 2.34, Si23 2.39, Si27 2.39", "Si12": "Si24 2.33, Si28 2.33, Si11 2.34"}, "loewdin_charges_e": {"Si11": -0.12, "Si12": 0.24, "mean of all atoms": 0.04}, "gap_eV": {"r²SCAN+rVV10": 0.58, "HSE06-D3(BJ)": 0.96}, "band_edges_from_the_vacuum_eV": {"r²SCAN+rVV10": {"highest_filled": -5.34, "lowest_empty": -4.76}, "HSE06-D3(BJ)": {"highest_filled": -5.51, "lowest_empty": -4.55}}, "dipole_e_Å": -0.33}, {"state": "the arriving gas", "is": "a molecule of SiH₂Cl₂", "lengths_Å": {"Si145–H148": 1.47}, "stiff_vibrations_per_cm": [2268, 2280], "bonded_neighbours_Å": {"Si145": "H148 1.47, H149 1.47, Cl146 2.04, Cl147 2.04", "H148": "Si145 1.47"}, "loewdin_charges_e": {"Si145": 0.97, "H148": -0.08, "mean of all atoms": 0.07}, "homo_lumo_gap_eV": {"r²SCAN+rVV10": 7.38, "HSE06-D3(BJ)": 8.03}}, {"state": "the adsorbed complex", "is": "a minimum off the path, the lowest that was found with the gas whole, which may lie at another site", "energy_eV": -0.49, "lengths_Å": {"Si145–H148": 1.52, "H148–Si11": 1.97, "Si145–Si11": 3.42}, "stiff_vibrations_per_cm": [1922, 2278], "bonded_neighbours_Å": {"Si11": "Si23 2.34, Si27 2.34, Si12 2.38", "Si145": "H149 1.47, H148 1.52, Cl146 2.03, Cl147 2.03", "H148": "Si145 1.52"}, "loewdin_charges_e": {"Si11": 0.23, "Si145": 1.0, "H148": -0.13, "mean of all atoms": 0.04}, "gap_eV": {"r²SCAN+rVV10": 0.67, "HSE06-D3(BJ)": 1.05}, "dipole_e_Å": 0.0}, {"state": "the path's start", "is": "a minimum", "energy_eV": -0.41, "lengths_Å": {"Si145–Si11": 3.73, "H148–Si12": 1.83, "Si145–H148": 1.54}}, {"state": "the saddle", "is": "a saddle", "energy_eV": -0.25, "lengths_Å": {"Si145–Si11": 2.86, "H148–Si12": 1.66, "Si145–H148": 1.62}, "angles_deg": {"H148–Si145–Si11": 81, "Si145–H148–Si12": 117}, "imaginary_wavenumber_per_cm": 82, "stiff_vibrations_per_cm": [1598, 2268], "bonded_neighbours_Å": {"Si11": "Si27 2.37, Si23 2.37, Si12 2.38, Si145 2.86", "Si12": "H148 1.66, Si24 2.35, Si28 2.36, Si11 2.38, Si145 2.81", "Si145": "H149 1.47, H148 1.62, Cl147 2.03, Cl146 2.07, Si12 2.81, Si11 2.86", "H148": "Si145 1.62, Si12 1.66"}, "loewdin_charges_e": {"Si11": -0.17, "Si12": 0.23, "Si145": 0.95, "H148": -0.06, "mean of all atoms": 0.04}, "gap_eV": {"r²SCAN+rVV10": 0.63, "HSE06-D3(BJ)": 1.01}, "dipole_e_Å": -0.33}, {"state": "the path's end", "is": "a minimum", "energy_eV": -2.39, "lengths_Å": {"Si145–Si11": 2.32, "H148–Si12": 1.49, "Si145–H148": 3.93}, "stiff_vibrations_per_cm": [2165, 2207], "bonded_neighbours_Å": {"Si11": "Si145 2.32, Si27 2.36, Si23 2.36, Si12 2.40", "Si12": "H148 1.49, Si28 2.36, Si24 2.36, Si11 2.40", "Si145": "H149 1.48, Cl146 2.05, Cl147 2.05, Si11 2.32", "H148": "Si12 1.49"}, "loewdin_charges_e": {"Si11": 0.0, "Si12": 0.16, "Si145": 0.81, "H148": -0.03, "mean of all atoms": 0.04}, "gap_eV": {"r²SCAN+rVV10": 0.64, "HSE06-D3(BJ)": 1.02}, "dipole_e_Å": -0.42}]}, "structures": {"about": "Positions in Å of the reacting groups and the atoms that hold them, with the vacuum along +z. The slab is periodic in its plane, so two bonded atoms may be printed a cell apart. The minima and saddles are r²SCAN+rVV10's.", "the path's start": "Si11 8.30 7.68 15.29; Si12 10.59 7.69 14.64; Si23 7.80 5.88 13.80; Si24 11.41 5.67 13.76; Si27 7.80 9.49 13.81; Si28 11.42 9.72 13.79; Si145 11.13 7.25 17.68; Cl146 12.90 6.60 18.42; Cl147 10.51 8.95 18.58; H148 11.47 7.64 16.24; H149 10.12 6.19 17.71", "the saddle": "Si11 8.32 7.68 15.18; Si12 10.65 7.69 14.67; Si23 7.79 5.84 13.78; Si24 11.41 5.65 13.77; Si27 7.79 9.54 13.79; Si28 11.41 9.74 13.79; Si145 10.10 7.44 17.41; Cl146 11.71 7.06 18.67; Cl147 9.36 9.21 18.10; H148 11.20 7.67 16.24; H149 9.34 6.20 17.50", "the path's end": "Si11 8.47 7.69 14.95; Si12 10.88 7.69 14.98; Si23 7.80 5.78 13.74; Si24 11.41 5.71 13.80; Si27 7.80 9.59 13.73; Si28 11.41 9.67 13.80; Si145 7.48 7.70 17.04; Cl146 8.11 6.06 18.11; Cl147 8.00 9.42 18.03; H148 11.35 7.69 16.39; H149 6.00 7.66 17.00"}, "notes_on_the_results": {"doubts": ["The program warned of the lowest product in HSE06-D3(BJ) (dispersion reference change)."]}, "run_times": ["relaxations with the learned potential PET-MAD and D3(BJ) (144 atoms): 34 s on 8 vCPUs (AMD EPYC).", "r²SCAN+rVV10 relaxation in our DFT code, with the learned potential PET-MAD choosing the steps, 14 runs (144 to 149 atoms): 44 to 864 s each on 16 vCPUs (AMD EPYC, Intel Xeon).", "r²SCAN+rVV10 single point in our DFT code, with a search for lower electronic states, 16 runs (144 to 149 atoms): 110 to 369 s each on 16 vCPUs (AMD EPYC, AMD EPYC 9755, Intel Xeon).", "search for the step's paths with the learned potential PET-MAD and D3(BJ), 2 runs (149 to 163 atoms): 2,423 to 4,386 s each on 16 vCPUs (AMD EPYC).", "r²SCAN+rVV10 relaxation of a molecule in our DFT code, with the learned potential PET-MAD choosing the steps (5 atoms): 17 s on 8 vCPUs (AMD EPYC).", "r²SCAN+rVV10 single point of a molecule in our DFT code, with a search for lower electronic states (5 atoms): 21 s on 8 vCPUs (AMD EPYC).", "r²SCAN+rVV10 search for saddles and their ends in our DFT code, with the learned potential PET-MAD choosing the steps (149 atoms): 942 s on 16 vCPUs (AMD EPYC).", "search for the lowest product with the learned potential PET-MAD and D3(BJ) (149 atoms): 307 s on 16 vCPUs (Intel Xeon).", "rev-vdW-DF2 single point in our DFT code, with a search for lower electronic states, 2 runs (144 to 149 atoms): 59 to 190 s each on 16 vCPUs (AMD EPYC, AMD EPYC 9755).", "RPBE single point in our DFT code, with a search for lower electronic states, 2 runs (144 to 149 atoms): 51 to 121 s each on 16 vCPUs (AMD EPYC, AMD EPYC 9755).", "HSE06-D3(BJ) single point in our DFT code, with a search for lower electronic states (149 atoms): 22 s on one H100.", "rev-vdW-DF2 single point of a molecule in our DFT code, with a search for lower electronic states (5 atoms): 11 s on 8 vCPUs (AMD EPYC).", "RPBE single point of a molecule in our DFT code, with a search for lower electronic states (5 atoms): 7 s on 8 vCPUs (AMD EPYC).", "HSE06-D3(BJ) single point of a molecule in our DFT code, with a search for lower electronic states (5 atoms): 16 s on 8 vCPUs (AMD EPYC).", "HSE06-D3(BJ) single point in our DFT code, with a search for lower electronic states (144 atoms): 22 s on one H200.", "rev-vdW-DF2 single points on 3 structures in our DFT code, with a search for lower electronic states (149 atoms): 730 s on 16 vCPUs (Intel Xeon).", "RPBE single points on 3 structures in our DFT code, with a search for lower electronic states (149 atoms): 565 s on 16 vCPUs (Intel Xeon).", "HSE06-D3(BJ) single points on 3 structures in our DFT code, with a search for lower electronic states (149 atoms): 65 s on one H100.", "r²SCAN+rVV10 force constants by finite differences in our DFT code, 4 runs (144 to 149 atoms): 368 to 1,302 s each on 16 vCPUs (AMD EPYC).", "r²SCAN+rVV10 force constants by finite differences in our DFT code (5 atoms): 58 s on 8 vCPUs (AMD EPYC)."]}